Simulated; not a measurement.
{"formula": "Y3Ni2Sn7", "space_group": "Cmmm", "property": "relaxed structure and formation energy", "method": {"name": "r²SCAN", "program": "dft", "known_error": "On alloys and other crystals with few anions or none in our tests, it missed measured formation enthalpies by 0.05 eV per atom and volumes by 1.5% on average. Its competing phases and elements may have used any of our builds. Put on one zero, their energies agreed within 0.13 meV per atom in nine of ten, but about one magnetic run in fifty ended in another state."}, "notes": ["A learned potential took the relaxation's first steps, and DFT finished it. No distortion of lower symmetry was looked for, except any that an order of spins or orbitals brings, so the crystal may be unstable against one.", "The values with spin–orbit coupling rest on a further run, with no atom moved. All the others leave it out.", "The hull is built from a list of measured and predicted phases of these elements, in the same method. Most of those were relaxed by a learned potential and then loosely by DFT, which in a few left the potential's cell as it was.", "In our tests the cohesive energies of 22 transition metals missed by 0.4 eV per atom on average, and a compound carries its elements' errors in proportion.", "The states at the Fermi level are averaged over about 0.1 eV.", "A label such as Y1 counts that element's sites, in the structure's order.", "The formation energy is relative to hcp Y (ferromagnetic in r²SCAN, unlike the real metal; the moments lower that metal by about 40 meV per Y atom), ferromagnetic fcc Ni and grey Sn.", "Our list of phases has no other structure of this formula, so none was compared.", "r²SCAN puts grey tin, the reference for Sn, about 0.1 eV per atom too far below white tin, the metal (against the real difference in Mehl et al., arXiv:2010.07168). So a metal's formation energy can be about 0.1 eV too high for each Sn atom, as our fit to measured intermetallics also finds, with a wide scatter. That changes its energy above the hull only where elemental Sn is a competing phase."], "structure": {"cell": {"a": 4.566, "b": 27.055, "c": 4.496}, "sites": [["Y", "2a", 0, 0, 0], ["Y", "4j", 0, 0.3153, 0.5], ["Ni", "4i", 0, 0.1288, 0], ["Sn", "2c", 0.5, 0, 0.5], ["Sn", "4i", 0, 0.2188, 0], ["Sn", "4i", 0, 0.41, 0], ["Sn", "4j", 0, 0.0889, 0.5]], "relaxed_in": "r²SCAN", "before_relaxation": {"source": "a calculated one from the Alexandria database", "space_group": "Cmmm", "cell": {"a": 4.603, "b": 27.309, "c": 4.515}, "sites": [["Y", "2a", 0, 0, 0], ["Y", "4j", 0, 0.3147, 0.5], ["Ni", "4i", 0, 0.1291, 0], ["Sn", "2c", 0.5, 0, 0.5], ["Sn", "4i", 0, 0.219, 0], ["Sn", "4i", 0, 0.4097, 0], ["Sn", "4j", 0, 0.0889, 0.5]]}}, "values": {"formation_energy_eV_per_atom": -0.508, "energy_above_hull_meV_per_atom": 55, "cohesive_energy_eV_per_atom": 4.22, "band_gap_eV": 0.0, "states_at_fermi_level_per_eV_per_atom": 0.3, "unenhanced_sommerfeld_coefficient_mJ_per_K2_per_mol_of_atoms": 0.7, "density_g_per_cm3": 7.27, "volume_Å3_per_atom": 23.14, "magnetic_order": "none", "formation_energy_with_spin_orbit_eV_per_atom": -0.507, "band_gap_with_spin_orbit_eV": 0.0, "states_at_fermi_level_with_spin_orbit_per_eV_per_atom": 0.3, "dimensions_of_bonding": 3, "is_polar": false, "nearest_neighbours_Å": {"Ni–Sn": 2.44, "Y–Sn": 3.2}, "neighbours": {"Y1": "12 Sn (4 at 3.20, 4 at 3.29 and 4 at 3.34 Å) and 2 Ni at 3.48 Å", "Y2": "10 Sn at 3.33 to 3.45 Å and 4 Ni at 3.54 Å", "Ni": "5 Sn (1 at 2.44, 2 at 2.49 and 2 at 2.51 Å) and 5 Y (1 at 3.48 and 4 at 3.54 Å)", "Sn1": "4 Y at 3.20 Å and 8 Sn (4 at 3.31 and 4 at 3.32 Å) [cuboctahedron]", "Sn2": "1 Ni at 2.44 Å, 2 Sn at 2.84 Å and 6 Y (4 at 3.33 and 2 at 3.44 Å)", "Sn3 and Sn4": "2 Ni at 2.49 to 2.51 Å (129 to 131° apart), 6 Sn at 3.20 to 3.32 Å and 4 Y at 3.29 to 3.45 Å"}, "lowest_mixture_of_other_formulas": [{"formula": "YNiSn2", "space_group": "Pnma", "share_of_atoms": 0.5, "formation_energy_eV_per_atom": -0.6, "structure_is_from": "the Materials Project"}, {"formula": "Y2NiSn6", "space_group": "Cmmm", "share_of_atoms": 0.375, "formation_energy_eV_per_atom": -0.489, "structure_is_by_analogy": true}, {"formula": "YSn2", "space_group": "Cmcm", "share_of_atoms": 0.125, "formation_energy_eV_per_atom": -0.639, "structure_is_from": "the Materials Project"}], "energy_above_that_mixture_meV_per_atom": 55}, "notes_on_the_results": {"notes": ["The relaxed crystal is itself among the listed phases, one built by analogy with a form of Ce₃Ni₂Sn₇.", "No lower state came from starting with parallel or opposed spins."]}, "run_times": {"relaxation_and_ground_state": ["The learned potential PET-OMat, first guess at the structure, which DFT may not use (12 atoms): 9 s on 4 vCPUs (AMD EPYC).", "r²SCAN single point, 9 runs (12 atoms): from 15 s (120 k-points, light settings) to 67 s (120 k-points, spin-polarised, light settings) on 4 vCPUs (Intel Xeon), summing to 4.1 min.", "r²SCAN single point, 6 runs: from 6 s (12 atoms, 324 k-points) to 41 s (24 atoms, 80 k-points, spin-polarised, light settings) on 16 vCPUs, summing to 1.9 min.", "r²SCAN relaxation (12 atoms, 144 k-points, 5 steps): 13 s on 16 vCPUs (Intel Xeon).", "r²SCAN single point with band energies (12 atoms, 144 k-points, bands at 166 k-points): 15 s on 16 vCPUs (Intel Xeon).", "r²SCAN single point with density of states (12 atoms, 100 k-points, 800-point k-mesh for the density of states): 14 s on 16 vCPUs (Intel Xeon).", "r²SCAN+SOC single point with density of states (12 atoms, 100 k-points, 800-point k-mesh for the density of states): 23 s on 16 vCPUs (AMD EPYC).", "Together these used 65 vCPU-minutes."]}}